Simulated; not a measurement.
{"material": "amorphous SiO₂/largely crystalline HfO₂ with an oxide layer of 75% W and 25% Lu", "family": "dipole layers between amorphous silica and largely crystalline hafnia", "design": {"dopant": "Lu", "codopant": "W", "share": 75}, "added_cations_1e14_per_cm2": {"Lu": 1.81, "W": 5.44}, "method": "Learned potentials made this structure. NEP89 quenched the two films, and PET-MAD relaxed them, and then, with every mass set to 25 u, melted the middle of the stack at 5000 K, held it at 3200 K for 4.5 ps, cooled it to 1400 K in 9 ps and then to 100 K, and relaxed it. r²SCAN at 500 eV (PAW, Γ point, dipole correction) then relaxed it for up to 12 steps, towards 0.12 eV/Å. Atoms tagged 0 stayed where the potentials put them, and those tagged 2 moved as one body. The undoped stacks' and crystalline oxides' values were calculated beforehand in the DFT code, with the same PAW files. A threshold shift is the vacuum step of a blank, which is the same stack with a layer of HfO₂, less this stack's.", "check_against_measurements": "This method missed its check: for six elements, differences between mean shifts were 0.32 V off, where 0.25 was allowed and predicting no change gives 0.44. That supports a large change's direction, and not its size. The other quantities are unchecked. No measured shift was compared for Lu. No measured shift was compared for W.", "limits": "There is no silicon channel, gate metal or fixed charge, and the layer was put at the interface by hand. The potentials have no explicit long-range electrostatics. PET-MAD's energies favour large dipoles more than r²SCAN's do, so it probably exaggerates differences between layers. The slab's free faces can set its gap. The melt's height is fixed by an assumed volume for each oxide, which the added thickness mostly repeats.", "note": "This is one small glass. Its step scatters from glass to glass by 0.6 to 1.2 V, depending on the layer, so only the mean of many is a prediction. A state's shares are as the DFT code divides it among the atoms, and another division would give other shares.", "zero_of_the_shifts": "The blank only adds HfO₂ to HfO₂, which should shift nothing, yet its vacuum step lies 0.26 ± 0.05 V from that of the stack with no layer, for an unknown cause. So the zero of these shifts is unsure by about that much, and those from the blank were mostly more negative than the measured ones. This layer's mean shift is negative from the blank and positive from the stack with no layer, so the calculation doesn't show which way it moves a threshold.", "threshold_shift_of_all_cells_V": {"mean": -0.038, "standard_error": 0.074, "cells": 126, "mean_from_the_stack_with_no_layer": 0.243}, "r2SCAN": {"vacuum_step_hafnia_less_silica_eV": -0.695, "slab_gap_eV": 2.956, "highest_filled_state_shares": {"O": 0.95, "Si": 0.0, "Hf": 0.04, "W": 0.01, "Lu": 0.01}, "lowest_empty_state_shares": {"O": 0.4, "Si": 0.01, "Hf": 0.02, "W": 0.57, "Lu": 0.0}, "threshold_shift_V": -0.476, "largest_force_left_eV_per_angstrom": 0.527, "dopants": {"Lu": {"effective_coordination_number": 4.34, "oxygen_bond_angstrom": 2.134, "share_of_its_oxygens_on_Si": 0.2, "share_of_its_oxygens_on_Hf": 0.3}, "W": {"effective_coordination_number": 4.78, "oxygen_bond_angstrom": 1.85, "share_of_its_oxygens_on_Si": 0.1, "share_of_its_oxygens_on_Hf": 0.66}}, "Si_O_Si_bridges": 46, "oxygens_on_one_Si": 4, "O_O_bonds": 0}, "structure_from_the_learned_potentials": {"cell_angstrom": [10.5, 10.5, 30.0], "elements": "O O O O O Si Si O O O O O O O Si O O Si O O O Si Si Si Si O O Si O O O Si O Si O O O O O O O Si O O O Si O Si O O Si Si O O Si O Si O O Si Si O O O Si O Si O O Si O Si Hf Hf Hf Hf Hf O O O O Hf O O Hf O Hf Hf Hf O O O O Hf O Hf O O O O O O O O O O O O O O O Hf Hf O Hf O Hf O O O Hf O Hf O O O O Hf O Hf O Hf Hf Hf O O O O O O O O O Hf W O O O W O O W O O W Lu O O O O W O O W O O O O O O O O Lu", "tags": "11101111001111100001111010001011000001101101100001000001001011000110000121212121212221212211122211122221221121121221221211112211111121221221221111111111111111111111111111111", "positions_angstrom": [[6.156, 8.345, 13.95], [2.854, 8.617, 10.62], [2.217, 4.614, 9.937], [6.349, 4.383, 5.62], [6.976, 8.898, 9.214], [4.926, 7.59, 13.076], [2.015, 4.191, 11.507], [5.235, 7.134, 11.567], [3.03, 7.819, 5.972], [0.044, 4.913, 8.351], [10.281, 0.271, 9.826], [8.305, 3.061, 11.964], [7.658, 9.841, 11.579], [6.462, 4.854, 11.337], [3.038, 9.597, 11.908], [4.617, 9.996, 6.141], [5.6, 1.878, 5.626], [1.66, 4.864, 8.407], [2.139, 3.711, 7.375], [2.685, 5.144, 12.652], [7.766, 7.204, 11.167], [6.842, 3.292, 11.269], [2.512, 9.335, 9.198], [7.954, 4.515, 5.884], [6.443, 6.372, 10.768], [3.749, 8.804, 8.321], [10.024, 2.492, 7.306], [2.183, 3.877, 5.754], [6.751, 2.826, 9.713], [4.959, 3.397, 7.7], [1.547, 10.214, 12.146], [9.805, 3.074, 11.299], [3.728, 3.622, 5.324], [8.817, 10.15, 6.021], [9.662, 0.844, 5.289], [1.021, 2.878, 5.158], [1.15, 9.013, 8.319], [5.681, 2.364, 12.053], [6.302, 6.424, 9.148], [2.187, 6.271, 7.812], [0.386, 4.225, 11.738], [4.167, 1.954, 11.427], [5.723, 0.973, 8.099], [9.447, 8.487, 9.788], [2.24, 0.389, 9.783], [6.803, 7.678, 8.171], [1.872, 5.429, 5.345], [10.202, 9.527, 8.803], [5.679, 7.827, 7.002], [4.125, 0.362, 11.81], [5.149, 3.364, 6.072], [10.038, 2.383, 5.678], [9.385, 9.998, 7.522], [8.171, 4.303, 7.5], [5.798, 0.552, 6.517], [4.255, 2.219, 9.856], [9.48, 3.697, 8.248], [8.848, 3.365, 5.138], [0.242, 1.805, 11.639], [4.233, 8.568, 6.807], [7.99, 8.708, 10.52], [9.4, 3.148, 9.741], [7.244, 10.468, 6.137], [8.555, 5.945, 5.368], [9.135, 7.288, 6.087], [2.832, 2.781, 11.824], [5.466, 2.375, 8.826], [8.223, 7.359, 7.446], [0.26, 7.228, 6.265], [1.817, 6.752, 6.3], [8.934, 8.699, 5.286], [0.954, 0.583, 10.876], [0.909, 1.394, 24.426], [5.052, 4.726, 20.695], [3.503, 3.145, 23.341], [10.02, 8.497, 20.721], [8.752, 6.644, 23.317], [1.319, 7.903, 20.162], [2.387, 4.893, 23.045], [9.236, 9.19, 18.781], [7.632, 4.895, 23.033], [4.914, 1.553, 20.669], [4.874, 3.149, 24.814], [7.316, 10.139, 24.851], [6.168, 1.393, 24.437], [9.32, 6.623, 21.124], [3.504, 6.646, 23.338], [5.316, 3.941, 17.23], [8.75, 10.144, 23.316], [2.06, 3.142, 24.862], [0.802, 10.238, 21.068], [8.436, 0.436, 17.112], [3.166, 1.377, 19.447], [6.169, 4.894, 24.434], [10.118, 3.144, 24.792], [0.913, 4.892, 24.427], [3.81, 2.52, 17.078], [6.597, 8.175, 19.454], [0.293, 1.177, 16.352], [4.913, 1.401, 22.855], [4.914, 8.395, 22.854], [7.317, 6.645, 24.848], [2.059, 6.645, 24.854], [3.76, 10.167, 21.263], [7.633, 8.394, 23.03], [10.161, 1.398, 22.836], [3.693, 8.588, 19.235], [8.894, 3.165, 21.224], [10.161, 8.398, 22.838], [9.492, 3.187, 15.404], [1.508, 5.17, 19.893], [6.17, 8.392, 24.432], [7.216, 9.859, 18.593], [7.317, 3.146, 24.85], [0.912, 8.396, 24.425], [4.177, 6.625, 21.011], [3.502, 10.148, 23.337], [4.873, 10.148, 24.809], [1.365, 9.434, 18.04], [2.058, 10.145, 24.858], [2.233, 10.083, 19.744], [3.887, 4.83, 18.903], [9.917, 1.31, 20.646], [6.35, 3.032, 21.188], [10.12, 6.646, 24.792], [4.873, 6.646, 24.814], [9.121, 4.318, 19.129], [5.095, 8.579, 20.646], [6.017, 10.477, 20.136], [2.677, 6.708, 19.224], [3.642, 3.252, 21.148], [10.232, 4.761, 20.701], [8.75, 3.145, 23.318], [2.345, 3.272, 19.285], [2.385, 1.397, 23.042], [10.161, 4.893, 22.84], [5.535, 2.838, 19.036], [2.388, 8.398, 23.044], [4.911, 4.899, 22.854], [8.808, 10.108, 21.24], [10.117, 10.15, 24.791], [7.632, 1.394, 23.039], [10.489, 9.095, 16.069], [7.904, 2.06, 15.958], [2.705, 5.48, 14.525], [0.32, 0.935, 18.871], [7.028, 8.469, 16.701], [1.989, 2.342, 14.755], [4.507, 1.016, 16.248], [2.187, 6.798, 17.413], [1.338, 3.421, 17.5], [10.23, 10.227, 17.418], [2.175, 7.145, 14.611], [3.739, 4.78, 15.786], [5.885, 7.487, 15.792], [6.475, 0.096, 13.163], [4.379, 8.124, 16.32], [7.374, 3.43, 17.63], [0.842, 2.886, 20.565], [6.732, 5.086, 19.758], [7.554, 3.357, 19.545], [5.943, 2.649, 15.795], [7.759, 1.019, 14.362], [0.779, 2.914, 15.847], [8.092, 1.533, 19.462], [1.139, 4.741, 15.022], [3.103, 10.47, 16.424], [5.754, 0.282, 17.32], [3.725, 8.692, 13.044], [6.075, 5.847, 16.498], [4.863, 0.63, 14.534], [4.677, 6.407, 14.125], [2.119, 8.5, 16.266]]}, "structure_after_r2SCAN": {"cell_angstrom": [10.5, 10.5, 30.0], "elements": "O O O O O Si Si O O O O O O O Si O O Si O O O Si Si Si Si O O Si O O O Si O Si O O O O O O O Si O O O Si O Si O O Si Si O O Si O Si O O Si Si O O O Si O Si O O Si O Si Hf Hf Hf Hf Hf O O O O Hf O O Hf O Hf Hf Hf O O O O Hf O Hf O O O O O O O O O O O O O O O Hf Hf O Hf O Hf O O O Hf O Hf O O O O Hf O Hf O Hf Hf Hf O O O O O O O O O Hf W O O O W O O W O O W Lu O O O O W O O W O O O O O O O O Lu", "tags": "11101111001111100001111010001011000001101101100001000001001011000110000121212121212221212211122211122221221121121221221211112211111121221221221111111111111111111111111111111", "positions_angstrom": [[5.986, 8.306, 14.026], [2.833, 8.652, 10.604], [2.199, 4.619, 9.931], [6.349, 4.383, 5.62], [6.988, 8.905, 9.204], [4.8, 7.602, 13.071], [1.938, 4.239, 11.503], [5.218, 7.149, 11.589], [3.03, 7.819, 5.972], [0.044, 4.913, 8.351], [10.247, 0.287, 9.8], [8.27, 3.076, 11.945], [7.661, 9.834, 11.584], [6.433, 4.873, 11.33], [2.994, 9.653, 11.879], [4.617, 9.996, 6.141], [5.6, 1.878, 5.626], [1.66, 4.864, 8.407], [2.139, 3.711, 7.375], [2.483, 5.277, 12.618], [7.754, 7.209, 11.153], [6.805, 3.311, 11.272], [2.507, 9.358, 9.182], [7.954, 4.515, 5.884], [6.419, 6.391, 10.777], [3.749, 8.804, 8.321], [10.024, 2.492, 7.306], [2.183, 3.877, 5.754], [6.717, 2.826, 9.722], [4.959, 3.397, 7.7], [1.495, 10.243, 12.106], [9.759, 3.085, 11.274], [3.728, 3.622, 5.324], [8.817, 10.15, 6.021], [9.662, 0.844, 5.289], [1.021, 2.878, 5.158], [1.15, 9.013, 8.319], [5.626, 2.418, 12.048], [6.279, 6.443, 9.153], [2.187, 6.271, 7.812], [0.307, 4.26, 11.683], [4.124, 2.017, 11.426], [5.723, 0.973, 8.099], [9.457, 8.483, 9.79], [2.208, 0.416, 9.741], [6.803, 7.678, 8.171], [1.872, 5.429, 5.345], [10.202, 9.527, 8.803], [5.679, 7.827, 7.002], [4.06, 0.422, 11.772], [5.149, 3.364, 6.072], [10.038, 2.383, 5.678], [9.385, 9.998, 7.522], [8.171, 4.303, 7.5], [5.798, 0.552, 6.517], [4.212, 2.24, 9.845], [9.48, 3.697, 8.248], [8.848, 3.365, 5.138], [0.235, 1.842, 11.584], [4.233, 8.568, 6.807], [7.997, 8.71, 10.518], [9.355, 3.129, 9.719], [7.244, 10.468, 6.137], [8.555, 5.945, 5.368], [9.135, 7.288, 6.087], [2.816, 2.872, 11.851], [5.442, 2.372, 8.834], [8.223, 7.359, 7.446], [0.26, 7.228, 6.265], [1.817, 6.752, 6.3], [8.934, 8.699, 5.286], [0.922, 0.608, 10.835], [0.076, 1.833, 24.34], [4.23, 5.169, 20.603], [2.671, 3.583, 23.255], [9.249, 8.92, 20.642], [7.919, 7.083, 23.232], [0.543, 8.425, 19.961], [1.555, 5.332, 22.959], [8.621, 9.546, 18.688], [6.8, 5.334, 22.947], [4.087, 1.97, 20.542], [4.042, 3.587, 24.728], [6.484, 10.577, 24.765], [5.336, 1.831, 24.351], [8.513, 7.064, 21.052], [2.672, 7.085, 23.252], [4.76, 4.043, 17.012], [7.917, 10.583, 23.231], [1.228, 3.58, 24.776], [0.003, 10.66, 21.018], [7.662, 0.701, 17.092], [2.361, 1.836, 19.327], [5.336, 5.333, 24.348], [9.286, 3.582, 24.707], [0.081, 5.33, 24.342], [3.3, 2.634, 16.628], [5.918, 8.594, 19.573], [-0.764, 1.744, 16.342], [4.081, 1.839, 22.77], [4.082, 8.833, 22.768], [6.485, 7.083, 24.763], [1.227, 7.083, 24.768], [2.927, 10.615, 21.166], [6.801, 8.832, 22.944], [9.328, 1.836, 22.75], [2.94, 9.001, 19.142], [8.045, 3.6, 21.127], [9.329, 8.837, 22.752], [8.88, 3.791, 15.229], [0.638, 5.656, 19.798], [5.338, 8.83, 24.347], [6.555, 10.275, 18.699], [6.484, 3.584, 24.765], [0.08, 8.834, 24.339], [3.367, 7.06, 20.938], [2.67, 10.586, 23.251], [4.04, 10.586, 24.723], [0.823, 10.071, 17.756], [1.226, 10.583, 24.772], [1.435, 10.501, 19.656], [3.021, 5.211, 18.917], [9.135, 1.734, 20.589], [5.51, 3.478, 21.042], [9.287, 7.084, 24.706], [4.04, 7.084, 24.728], [8.3, 4.785, 19.059], [4.299, 9.02, 20.586], [5.22, 10.898, 20.128], [1.905, 7.127, 19.132], [2.836, 3.69, 21.069], [9.398, 5.222, 20.631], [7.918, 3.584, 23.232], [1.512, 3.726, 19.271], [1.553, 1.835, 22.957], [9.329, 5.331, 22.754], [4.793, 3.068, 18.836], [1.556, 8.836, 22.958], [4.079, 5.338, 22.769], [7.984, 10.508, 21.108], [9.284, 10.589, 24.705], [6.8, 1.832, 22.953], [9.797, 9.517, 15.968], [7.544, 2.35, 15.851], [2.38, 5.794, 14.449], [-0.422, 1.307, 18.835], [6.498, 8.653, 16.861], [1.061, 2.456, 14.564], [4.083, 1.099, 16.013], [1.416, 7.204, 17.32], [0.771, 3.733, 17.35], [9.525, 10.634, 17.336], [1.796, 7.445, 14.446], [3.215, 5.111, 15.855], [5.467, 7.65, 15.877], [6.444, 0.084, 13.183], [3.876, 8.22, 16.242], [6.79, 3.63, 17.538], [0.0, 3.35, 20.526], [5.831, 5.397, 19.451], [6.78, 3.747, 19.443], [5.533, 2.762, 15.641], [7.607, 1.259, 14.277], [0.117, 3.377, 15.676], [7.336, 1.895, 19.425], [0.766, 5.022, 14.829], [2.609, 10.648, 15.849], [5.01, 0.389, 17.37], [3.663, 8.754, 13.006], [5.633, 5.981, 16.495], [4.795, 0.599, 14.431], [4.332, 6.453, 14.074], [1.467, 8.837, 16.097]]}, "run_times": ["melt and quench of 2 cells with the learned potential PET-MAD, 64 runs (173 atoms): 2,756 to 6,761 s each on 4 vCPUs (AMD EPYC, Intel Xeon).", "r²SCAN relaxation, 127 runs (173 atoms): 136 to 1,190 s each on 16 vCPUs (AMD EPYC, Intel Xeon).", "HSE06 single point, 4 runs (173 atoms): 491 to 932 s each on 16 vCPUs (AMD EPYC, Intel Xeon)."]}